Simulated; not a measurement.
{"reaction": "AlH3 + NH3 → AlH2(NH2) + H2", "what": "Exchange of H in aluminium trihydride with NH3, in the gas", "ligands": {"NH2": "amido"}, "about": "Each species is calculated as one uncharged molecule in vacuum, in its lowest form found, whatever its form in a real solid, liquid or vapour. Molecules are chosen to fill series, and some have never been made.", "series": ["Exchange of H in MH3 with NH3, in the gas", "Exchange of X in AlX3 with NH3, in the gas", "Exchange of H in AlH3 with a co-reactant, in the gas"], "method": {"program": "The DFT code, in Gaussian basis sets, with all electrons and scalar relativity (X2C).", "structures": "Shapes, conformers and spins were searched with the learned potential OrbMol-v2. The lowest few of each spin were then relaxed in PBE0-D3(BJ), which also gave the harmonic vibrations. That used x2c-TZVPPall on C and H, and the energies' basis on other atoms.", "energies": "Single points on those structures, each with a search for lower electronic states, in x2c-TZVPPall (quadruple zeta from K on) with added diffuse functions, and with no counterpoise correction. Open shells are unrestricted, and so is a singlet where that lowers it. Each species has the spin that is lowest in ωB97M-V, which is the main method. ωB97M(2) is a double hybrid.", "CCSD(T)": "On restricted Hartree–Fock orbitals, in x2c-TZVPPall, plus MP2's change on going to x2c-QZVPPall with added diffuse functions. Hf to Hg instead have cc-pwCVTZ-PP and cc-pwCVQZ-PP, with core potentials. The valence is correlated, with any shells just under it, and the rest is frozen. It isn't extrapolated to a complete basis.", "thermal_terms": "An ideal gas at 1 bar, of rigid rotors with PBE0-D3(BJ)'s unscaled harmonic vibrations. The entropy of modes under about 100 cm⁻¹ is damped by Grimme's formula. Only one conformer counts, so entropies and free energies of floppy molecules are rough. All the methods share these terms, and the spin–orbit shift.", "charges_and_bond_orders": "Intrinsic charges and spin populations come from the DFT code's own form of intrinsic atomic orbitals, and bond orders are Wiberg–Mayer indices in similar orbitals.", "spin_orbit_coupling": "Only degenerate radicals' first-order lowering is counted, from their PBE0 orbitals, or for a free atom from the DFT code's built-in PBE atom."}, "check_against_measurements": "This reaction counts as unchecked, as the check had too few cases like it. On 30 measured exchange enthalpies (nearly all the mean, per ligand, of replacing all of a centre's halides, methyls or hydrides with HF or water), ωB97M-V is off by a mean of 5 kJ/mol (11%), and passes the marks that were set beforehand.", "check_of_the_search": "Of 139 random reactions that were searched again, with 2.5 times the effort and other random starts, 0 of 263 species and 2 of 32 saddles came out over 4 kJ/mol lower. The largest fall in a barrier was 41 kJ/mol (13%). The reaction enthalpies moved by a mean of 0.1 kJ/mol (0.04%). That leaves out 1 whose repeat hadn't ended.", "products_less_reactants": {"enthalpy_at_298_K_kJ_per_mol": {"ωB97M-V": -89.6, "PBE0-D3(BJ)": -85.0, "r²SCAN-D4": -95.9, "ωB97M(2)": -89.0, "CCSD(T)": -91.6}, "agreement": "The 5 values agree on its sign. They span 11 kJ/mol, or 12% of ωB97M-V's.", "its_parts_kJ_per_mol": {"ωB97M-V electronic energy": -80.2, "spin–orbit shift": 0.0, "PBE0-D3(BJ) zero-point energy": -10.5, "heating to 298 K": 1.1}, "PBE0-D3(BJ)_entropy_at_298_K_J_per_mol_K": -18, "ωB97M-V_Gibbs_energy_at_1_bar_kJ_per_mol": {"298 K": -84, "500 K": -82, "700 K": -80}, "D3(BJ)_dispersion's_part_of_PBE0's_value_kJ_per_mol": -1.8}, "barrier": {"path": "One step, in the reactant's spin, in which one molecule of the co-reactant binds to the centre, and passes a hydrogen to the leaving ligand's donor atom. No other mechanism was searched, and one may be faster. Any complex of the two reactants isn't calculated here. Where a Lewis acid meets a base such as NH3 or H2O, the barrier from their complex can be higher by 100 kJ/mol or more.", "search": "It's the lowest found in 16 tries with the learned potential OrbMol-v2, refined in PBE0-D3(BJ). It was followed downhill to both sides in PBE0-D3(BJ) too.", "check_against_measurements": "This kind of step is unchecked, as the check had no such case. A check on 9 measured activation energies (of β-hydride elimination from alkyls of B, Al and Ga, and of the decay of SiH4, Si2H6 and GeH4) missed its marks, as only 5 gave a saddle in PBE0. With ωB97M-V added for such saddles, 9 of the same cases give one, and ωB97M-V is off by a mean of 10 kJ/mol (6.3%), and most on Si2H6, whose saddle lies under its products. Its changes between like molecules are 83% off, and too few are clear for a verdict.", "from_the_separate_reactants_to_the_saddle_without_tunnelling": {"enthalpy_at_298_K_kJ_per_mol": {"ωB97M-V": 3.8, "PBE0-D3(BJ)": -10.7, "r²SCAN-D4": -20.4, "ωB97M(2)": 7.2, "CCSD(T)": 6.0}, "agreement": "The 5 values disagree on its sign. They span 28 kJ/mol.", "its_parts_kJ_per_mol": {"ωB97M-V electronic energy": 9.1, "spin–orbit shift": 0.0, "PBE0-D3(BJ) zero-point energy": 1.3, "heating to 298 K": -6.7}, "PBE0-D3(BJ)_entropy_at_298_K_J_per_mol_K": -133, "ωB97M-V_Gibbs_energy_at_1_bar_kJ_per_mol": {"298 K": 43, "500 K": 71, "700 K": 97}, "D3(BJ)_dispersion's_part_of_PBE0's_value_kJ_per_mol": -4.9}, "saddle_in_PBE0-D3(BJ)": {"imaginary_wavenumber_cm⁻¹": 1279, "breaking": [{"bond": "N–H", "length_Å": 1.405, "order": 0.35}, {"bond": "Al–H", "length_Å": 1.811, "order": 0.34}], "forming": [{"bond": "H–H", "length_Å": 1.004, "order": 0.41}, {"bond": "Al–N", "length_Å": 1.9, "order": 0.55}], "moving_hydrogen's_intrinsic_charge_e": 0.21, "centre's_intrinsic_charge_e": 0.82, "atoms_Å": "Al 0.000 0.000 0.000; H 0.531 0.691 -1.588; H 1.288 -0.602 0.693; H -1.348 -0.784 -0.267; N -0.221 1.870 0.255; H 0.264 1.458 -0.998; H -1.128 2.314 0.242; H 0.420 2.420 0.807"}}, "rates": {"method": "Transition-state theory for this one path, with no tunnelling or recrossing, for a free precursor molecule in 100 Pa of the co-reactant. It's capped where the step or its reverse would outrun the collisions of hard spheres 5 Å across. Where the two bind by over about 90 kJ/mol, most of the precursor can be held as their complex, and reacts more slowly than this. It's the forward rate alone, in the high-pressure limit, so a small molecule at a reactor's pressure can be far slower, and a surface far faster. The rates aren't checked against measurements, and an error of 10 kJ/mol changes one 8-fold at 300 °C. The methods share their entropies, whose error can be tenfold too, and isn't in the spread.", "200 °C": {"log10_of_the_rate_per_s": {"ωB97M-V": 2.6, "PBE0-D3(BJ)": 4.2, "r²SCAN-D4": 5.3, "ωB97M(2)": 2.2, "CCSD(T)": 2.4}, "spread_across_methods_in_powers_of_ten": 3.0, "in_ωB97M-V": {"set_by": "the saddle", "ΔH_kJ_per_mol": 4, "log10_of_the_prefactor_of_exp(−ΔH/RT)_per_s": 3.0}}, "300 °C": {"log10_of_the_rate_per_s": {"ωB97M-V": 2.8, "PBE0-D3(BJ)": 4.1, "r²SCAN-D4": 5.0, "ωB97M(2)": 2.4, "CCSD(T)": 2.6}, "spread_across_methods_in_powers_of_ten": 2.5, "in_ωB97M-V": {"set_by": "the saddle", "ΔH_kJ_per_mol": 4, "log10_of_the_prefactor_of_exp(−ΔH/RT)_per_s": 3.1}}, "400 °C": {"log10_of_the_rate_per_s": {"ωB97M-V": 2.9, "PBE0-D3(BJ)": 4.0, "r²SCAN-D4": 4.8, "ωB97M(2)": 2.6, "CCSD(T)": 2.7}, "spread_across_methods_in_powers_of_ten": 2.1, "in_ωB97M-V": {"set_by": "the saddle", "ΔH_kJ_per_mol": 5, "log10_of_the_prefactor_of_exp(−ΔH/RT)_per_s": 3.3}}}, "species": [{"species": "AlH3", "name": "aluminium trihydride", "formula": "H3Al", "spin": "singlet", "starts_relaxed": {"by the learned potential": 16, "by DFT, until clearly higher": 3}, "in_PBE0-D3(BJ)": {"bonds_to_the_centre": [{"ligand": "H", "count": 3, "distances_Å": {"Al–H": 1.584}, "bond_order": 0.93, "relaxed_force_constant_N_per_m": 212, "ligand's_intrinsic_charge_e": -0.23}], "angles_degrees": {"H–Al–H": [120]}, "centre's_charge_e": {"intrinsic": 0.7, "Bader": 2.22}, "dipole_moment_D": 0.0, "highest_filled_level_eV": -8.57, "orbital_gap_eV": 6.8, "zero_point_energy_kJ_per_mol": 48.1, "entropy_at_298_K_J_per_mol_K": 208, "strongest_harmonic_infrared_bands_[cm⁻¹,km/mol]": [[702, 324], [785, 414], [1927, 516]], "atoms_Å": "Al 0.000 0.000 0.000; H 0.311 0.949 -1.230; H 1.128 -0.303 1.071; H -1.438 -0.645 0.160"}}, {"species": "NH3", "name": "ammonia", "formula": "H3N", "smiles": "N", "spin": "singlet"}, {"species": "AlH2(NH2)", "name": "amidodihydridoaluminium", "formula": "H4AlN", "spin": "singlet", "starts_relaxed": {"by the learned potential": 24, "by DFT, until clearly higher": 3}, "in_PBE0-D3(BJ)": {"bonds_to_the_centre": [{"ligand": "H", "count": 2, "distances_Å": {"Al–H": 1.582}, "bond_order": 0.92, "relaxed_force_constant_N_per_m": 214, "ligand's_intrinsic_charge_e": -0.24}, {"ligand": "NH2", "count": 1, "distances_Å": {"Al–N": 1.766}, "bond_order": 1.02, "relaxed_force_constant_N_per_m": 396, "ligand's_intrinsic_charge_e": -0.39}], "angles_degrees": {"H–Al–H": [124], "H–Al–N": [118]}, "centre's_charge_e": {"intrinsic": 0.87, "Bader": 2.29}, "dipole_moment_D": 1.14, "highest_filled_level_eV": -7.62, "orbital_gap_eV": 6.84, "zero_point_energy_kJ_per_mol": 101.8, "entropy_at_298_K_J_per_mol_K": 252, "strongest_harmonic_infrared_bands_[cm⁻¹,km/mol]": [[441, 203], [605, 149], [734, 121], [830, 194], [1934, 347]], "atoms_Å": "Al 0.000 0.000 0.000; H -0.380 0.913 -1.234; H 1.346 -0.821 0.121; N -1.155 -0.109 1.331; H -2.043 0.364 1.366; H -1.025 -0.657 2.165"}}, {"species": "H2", "name": "hydrogen", "formula": "H2", "smiles": "[H][H]", "spin": "singlet"}], "run_times": ["search over shapes, conformers and spins, with the learned potential OrbMol-v2, 4 runs (2 to 6 atoms): 10 to 30 s each on 4 vCPUs (AMD EPYC, Intel Xeon).", "PBE0-D3(BJ) relaxations and vibrations, in the DFT code, 4 runs (2 to 6 atoms): 3 to 60 s each on 4 vCPUs (AMD EPYC).", "single points in four functionals, with PBE0's charges and bond orders, in the DFT code, 5 runs (2 to 8 atoms): 10 to 25 s each on 4 vCPUs (AMD EPYC).", "CCSD(T) in a triple-zeta basis, and MP2 in a quadruple-zeta one, in the DFT code, 4 runs (2 to 6 atoms): 3 to 10 s each on 4 vCPUs (AMD EPYC).", "search for the saddle point, with the learned potential OrbMol-v2 (8 atoms): 44 s on 4 vCPUs (Intel Xeon).", "PBE0-D3(BJ) saddle search and vibrations, in the DFT code (8 atoms): 55 s on 4 vCPUs (AMD EPYC).", "CCSD(T) in a triple-zeta basis, and MP2 in a quadruple-zeta one, in the DFT code (8 atoms): 10 s on 8 vCPUs (AMD EPYC)."]}